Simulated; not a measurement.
{"formula": "LaRh2", "space_group": "Fd-3m", "property": "core-level shift in X-ray photoemission", "of": {"line": "La 3d", "reference": "fcc lanthanum, in space group 225"}, "method": {"name": "r²SCAN without spin–orbit coupling, with a core electron lifted to the Fermi level on one atom in a supercell of 48 atoms, and the valence electrons relaxed (ΔSCF). Our own script subtracts the reference crystal's result", "program": "VASP 6.6.1", "known_error": "We have set no line of La against a measurement, and it may miss by more than other elements' did. In our tests on 43 lines of metals it missed the measured shifts by 0.3 eV on average, and Pd's and Pt's in intermetallics were about 0.6 too high."}, "notes": ["A real line of La is often split, since a hole can change the filling of the f shell or couple to it, and this gives only one energy for it. The shell needn't screen the hole here as it does in the reference, which can itself shift the line by 1 eV or more. In our tests, a second code's shift was 0.7 eV lower than VASP's for La in LaN, and 1.2 for Ce in CeO₂.", "A positive shift is a higher binding energy than the reference's. The initial-state part is from the level's depth in the ground state, and the screening part is positive where the hole is screened less well than in the reference. Satellites, vibrations and surfaces are left out.", "The level's depth is from the crystal's own cell, and the screening part from two runs of the supercell with the same settings, with the hole and without. There the hole's atom is a species of its own, and the others may have softer PAW files.", "The reference was calculated at its structure as relaxed in r²SCAN."], "values": {"binding_energy_shift_eV": 0.18, "initial_state_part_eV": -1.06, "screening_part_eV": 1.23, "counted_from": "the Fermi level", "reference_counted_from": "the Fermi level"}, "structure": {"origin_choice": 2, "cell": {"a": 7.651}, "sites": [["La", "8a", 0.125, 0.125, 0.125], ["Rh", "16d", 0.5, 0.5, 0.5]], "relaxed_in": "r²SCAN", "starting_structure": "a measured one from the Crystallography Open Database"}, "ground_state": {"method": "r²SCAN", "program": "our DFT code", "energy_above_hull_meV_per_atom": 0, "magnetic_order": "none"}, "notes_on_the_results": {"notes": ["Only the shift is given, since we have no measured line of the reference to set a scale."]}, "run_times": {"this_property": ["VASP, r²SCAN ground state with its core levels, 2 runs: 25 s (1 atom, 18×18×18 k-mesh) and 75 s (6 atoms, 9×9×9 k-mesh) on 16 vCPUs.", "VASP, r²SCAN ΔSCF core-level binding energy from a ground state and a core-hole run, 2 runs (3×3×3 k-mesh): 22 min (48 atoms) and 32 min (27 atoms) on 16 vCPUs (AMD EPYC).", "Together these used 15 vCPU-hours.", "Its runs, timed or not, include those on its reference."]}}